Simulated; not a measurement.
{"formula": "InTaVO6", "space_group": "C2/c", "property": "magnetic ground state among collinear orders", "method": {"name": "r²SCAN+U (U = 1 eV on V)", "program": "dft", "known_error": "On oxides and halides with a U in our tests, it told rightly whether a magnet has a net moment or is an antiferromagnet in 158 of 184, missed measured ordered moments by 0.3 μB on average, and gave an order to 10 of 11 that really have none. Its competing phases and elements may have used any of our builds. Put on one zero, their energies agreed within 0.13 meV per atom in nine of ten, but about one magnetic run in fifty ended in another state."}, "notes": ["The moments are spins alone, and a site's is that within a sphere whose radius is about 0.4 of its atom's shortest bond.", "A label such as O3 counts that element's sites, in the structure's order.", "The values with spin–orbit coupling rest on a further run, with no atom moved and the spins started along c. All the others leave it out.", "A U can give moments to a compound with one d electron that really has none, as it does the metal SrVO₃, and VO₂, whose ions really pair.", "With a U, an order of the d orbitals can distort a crystal far more than it really does."], "caution": "Some of these results are doubtful; see the notes after them.", "values": {"magnetic_order": "ferromagnetic", "kind_of_order_is_decided_in_this_method": true, "net_moment_μB_per_formula_unit": 1.0, "magnetisation_T": 0.11, "site_moments_μB": {"V": 0.79, "O3": -0.03}, "with_spin_orbit": {"sizes_of_spin_moments_μB": {"V": 0.79}, "net_spin_moment_μB_per_formula_unit": 1.0}, "without_it_on_the_same_k_points": {"sizes_of_spin_moments_μB": {"V": 0.79}, "net_spin_moment_μB_per_formula_unit": 1.0}, "list_of_orders": [{"order": "parallel spins", "energy_meV_per_magnetic_atom": 0}, {"order": "spins opposed in none of the V–V pairs at 5.05 Å, none at 5.12 Å and half at 5.44 Å", "energy_meV_per_magnetic_atom": 1.0}, {"order": "spins opposed in none of the V–V pairs at 5.05 Å, none at 5.12 Å and all at 5.44 Å", "energy_meV_per_magnetic_atom": 1.9}, {"order": "spins opposed in all of the V–V pairs at 5.05 Å, half at 5.12 Å and half at 5.44 Å", "energy_meV_per_magnetic_atom": 2.2}]}, "structure": {"cell": {"a": 5.05, "b": 8.907, "c": 9.199, "beta": 90.53}, "sites": [["In", "4a", 0, 0, 0], ["Ta", "4e", 0, 0.3387, 0.25], ["V", "4e", 0, 0.6657, 0.25], ["O", "8f", 0.1472, 0.4976, 0.6336], ["O", "8f", 0.1728, 0.1757, 0.6338], ["O", "8f", 0.1885, 0.1759, 0.1384]], "relaxed_in": "r²SCAN+U (U = 1 eV on V)", "starting_structure": "a calculated one from the Alexandria database"}, "ground_state": {"method": "r²SCAN+U", "program": "dft", "energy_above_hull_meV_per_atom": 55}, "notes_on_the_results": {"notes": ["By their coarse meshes of k-points, the list's energies can be several meV off.", "The crystal's relaxation began in space group P-31c with 18 atoms in the primitive cell, and didn't keep that symmetry.", "This is the lowest state found from 11 collinear starts. The list's distances and energies, per V, are from rougher runs with fewer k-points, on the structure relaxed from parallel spins. With the full k-points, and relaxed only where that promised a gain, the best other state lies 1.0 meV per V higher. The list leaves out further states, from +2.3 up.", "The electrons with a U may settle in several states, and this is the lowest that a search found in this cell. The orbitals with a U have less symmetry than the starting structure, and the atoms were free to follow. A run that starts from free atoms' orbitals, with high parallel spins, ends instead in a metal. That lies 20 meV per atom above the lowest state that a search of the orbitals finds, with both on a starting guess that a learned potential had relaxed and DFT hadn't."]}}